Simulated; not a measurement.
{"formula": "Na6O(SeO4)2", "space_group": "Fm-3m", "property": "band gap", "method": {"name": "HSE06, without phonons or spin–orbit coupling, but for the values that name the coupling", "program": "dft", "known_error": "In our tests on 150 semiconductors to which it gave 1 to 4 eV, HSE06 missed the measured gap by 0.3 eV on average, and was up to about 1 eV too narrow in ionic ones."}, "caution": "The crystal's structure or ground state is in some doubt; see the notes after the results.", "values": {"band_gap_eV": 3.31, "gap_type": "direct", "valence_top_at": "Γ", "conduction_bottom_at": "Γ", "least_direct_gap_eV": 3.31, "band_gap_with_spin_orbit_eV": 3.3}, "structure": {"cell": {"a": 9.894}, "sites": [["Na", "24e", 0.2369, 0, 0], ["Se", "8c", 0.25, 0.25, 0.25], ["O", "4a", 0, 0, 0], ["O", "32f", 0.346, 0.346, 0.346]], "relaxed_in": "r²SCAN", "starting_structure": "a calculated one from the Open Quantum Materials Database"}, "ground_state": {"method": "r²SCAN", "program": "dft", "energy_above_hull_meV_per_atom": 14, "band_gap_eV": 2.21, "magnetic_order": "none"}, "notes_on_the_results": {"notes": ["The valence bands are as high at X, to within 0.01 eV.", "The gap with spin–orbit coupling is HSE06's, less the 0.01 eV that the coupling takes from the gap in r²SCAN on this structure.", "The remaining notes are on the crystal's structure and ground state.", "Another structure of this formula, one from the Materials Project in space group Pnma, lies 11 meV per atom below the crystal."]}, "run_times": {"this_property": ["HSE06 single point with band energies (17 atoms, 4×4×4 k-mesh, bands at 1 k-point): 29 s on 16 vCPUs (Intel Xeon).", "r²SCAN+SOC single point with band energies (17 atoms, 4×4×4 k-mesh, with a search for the band edges over many further k-points): 11 s on 16 vCPUs (Intel Xeon).", "Together these used 11 vCPU-minutes.", "Of these, the runs added for a study of the band edges with spin–orbit coupling (methods run: r²SCAN+SOC) used 2.9 vCPU-minutes.", "A calculation may also rest on runs that weren't added for it."]}}